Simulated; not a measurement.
{"formula": "VCoRuSi", "space_group": "F-43m", "property": "Bader charges", "method": {"name": "r²SCAN, with Bader's analysis of the density", "program": "our DFT code", "known_error": "In our tests on over 100 crystals, our DFT code's and VASP's mean charges of an element differed by 0.01 e in the median, and by about 0.3 e at most, in perchlorates, where our DFT code's match a calculation with all the electrons."}, "notes": ["A Bader charge is not an oxidation state: in a salt it's usually smaller, and in an alloy it also counts how the atoms share the space.", "Our own script averages the atoms' charges, and gives any maximum of the density on a bond between two like atoms of a non-metal or metalloid to those atoms.", "Electrons between the atoms, as in an electride, count as an atom's unless the density has a maximum there.", "The remaining notes are on the crystal's structure and ground state.", "r²SCAN puts the magnetic metals Cr, Fe and Co too low in energy beside many of their compounds, so one that has been made can seem unstable, most of all where that element is among its competing phases.", "r²SCAN can give a metal moments that are too large, or that the real one lacks, and can choose the wrong order."], "structure": {"cell": {"a": 5.798}, "sites": [["V", "4a", 0, 0, 0], ["Co", "4c", 0.25, 0.25, 0.25], ["Ru", "4d", 0.75, 0.75, 0.75], ["Si", "4b", 0.5, 0.5, 0.5]], "relaxed_in": "r²SCAN", "starting_structure": "a calculated one from the Open Quantum Materials Database"}, "values": {"mean_charges_e": {"V": 1.14, "Co": -0.16, "Ru": -1.11, "Si": 0.13}, "mean_basin_volumes_Å3": {"V": 8.9, "Co": 11.2, "Ru": 16.6, "Si": 12.0}}, "ground_state": {"method": "r²SCAN", "program": "our DFT code", "energy_above_hull_meV_per_atom": 18, "magnetic_order": "ferromagnetic"}, "run_times": {"this_property": ["Our DFT code, r²SCAN single point with Bader charges (4 atoms, 16×16×16 k-mesh, spin-polarised): 65 s on 4 vCPUs (Intel Xeon)."]}}